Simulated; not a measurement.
{"formula": "Mg2HfRh4Sn", "space_group": "P4/mmm", "property": "plasma frequency and Fermi velocity", "method": {"name": "r²SCAN", "program": "The DFT code and BoltzTraP2 26.3.1", "known_error": "In our tests on 28 metals, its plasma frequencies missed the measured ones by 13% in the median and were mostly too high, most of all in the magnets Fe and FeSn, at 1.7 and 2.6 times the measured."}, "notes": ["BoltzTraP2 interpolated the bands from 2520 irreducible k-points. The sums over the Fermi surface are at 300 K, without spin–orbit coupling. The plasma frequency is Drude's, unscreened. All electrons are taken to have one mean free path λ, which isn't calculated. Correlations that make electrons heavier are left out."], "values": {"plasma_frequency_eV": 3.54, "rms_fermi_velocity_1e5_m_per_s": 5.44, "resistivity_times_mean_free_path_1e-16_ohm_m2": 25.0, "lowest_plasma_frequency_eV": 3.39, "highest_plasma_frequency_eV": 3.61, "resistivity_times_mean_free_path_along_best_axis_1e-16_ohm_m2": 24.8, "resistivity_times_mean_free_path_along_worst_axis_1e-16_ohm_m2": 25.4}, "structure": {"cell": {"a": 4.416, "c": 6.423}, "sites": [["Mg", "1a", 0, 0, 0], ["Mg", "1d", 0.5, 0.5, 0.5], ["Hf", "1b", 0, 0, 0.5], ["Rh", "4i", 0, 0.5, 0.2494], ["Sn", "1c", 0.5, 0.5, 0]], "relaxed_in": "r²SCAN", "starting_structure": "a calculated one from the Open Quantum Materials Database"}, "ground_state": {"method": "r²SCAN", "program": "dft", "energy_above_hull_meV_per_atom": 0, "magnetic_order": "none"}, "notes_on_the_results": {"notes": ["The plasma frequency is 3.61 eV in the ab plane and 3.39 along c, with a root mean square of 3.54. On their own k-mesh, these sums have 0.25 states per eV and atom at the Fermi level.", "The resistivity times λ is 24.8 × 10⁻¹⁶ Ω m² in the ab plane and 25.4 along c, with a harmonic mean of 25.0."]}, "run_times": {"this_property": ["r²SCAN single point with band energies, 2 runs (8 atoms, 384 k-points): 13 s (bands at 165 k-points) and 14 s (bands at 72 k-points) on 4 vCPUs (AMD EPYC).", "r²SCAN single point with band energies, 8 runs (8 atoms, 384 k-points): from 10 s (bands at 396 k-points) to 22 s (bands at 1,260 k-points) on 16 vCPUs (AMD EPYC), summing to 1.9 min.", "BoltzTraP2, band interpolation and Boltzmann transport, 5 runs (8 atoms, 4 bands): from 8 s (165 irreducible k-points) to 63 s (2,520 irreducible k-points) on 4 vCPUs (AMD EPYC), summing to 1.7 min.", "Together these used 39 vCPU-minutes."]}}